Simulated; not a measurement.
{"series": "H at the O vacancy of amorphous In₂O₃ in a stack of amorphous HfO₂ on amorphous In₂O₃, by its depth at interface 1, amorphous In₂O₃ under amorphous HfO₂", "what_changes": "its depth, and with it the local bonds and strain, which differ from site to site", "about": "These values are gathered from the members' own records, and the series may have further members that aren't given here. A pair of members is compared in the methods that have both. The methods disagree on it if two put it in opposite orders, each by more than any stated margin, and it's otherwise too close to tell if one is within that margin. Signs are counted likewise. A percentage is null where the mean size is within the margin. Agreement between methods doesn't show that they're right.", "quantities": [{"quantity": "the binding energy against the free atoms or radicals, in eV, with the Fermi level at mid-gap in amorphous In₂O₃"}, {"quantity": "the energy that passivation takes up, in eV, with atoms exchanged with their elements and the Fermi level at mid-gap in amorphous In₂O₃"}, {"quantity": "the level +3/+1 with the passivant, in eV over the valence edge of amorphous In₂O₃", "methods_and_checks": ["Plane-wave PAW DFT, with waves that fade out about a cutoff of 510 eV and end at 561, the one k-point (¼, ¼, ¼) and 0.01 eV of Gaussian smearing. The meta-GGA r²SCAN and the screened hybrid HSE06 each relaxed all the atoms, at a fixed lattice. The learned potential PET-MAD proposed the forms. Each defect is in its lowest held charge, and a group such as OH is whole unless a note says otherwise. A layer's band edges are calculated apart, in the same functional on a k-mesh, and lined up by the potential at its inner atoms. They are the bulk material's, and lack a thin layer's confinement, though a monolayer's are those of the lone sheet. A crystal's have r²SCAN's shift from spin–orbit coupling, which nothing else has, and a glass's lie in the tails of its bands. Against 10 measured activation energies of H₂'s reaction with dangling bonds and of the H's loss, with zero-point terms, HSE06 was 0.35 eV off on average (16% of their size). That missed our marks, but beat predicting no change between like cases. The others' mean misses were: HISS 0.36 eV (17%), r²SCAN 0.39 eV (18%). At the Si and Ge of a channel, its barriers counted from H₂ in the gas were on average 0.33 eV too low (21%), and its energies to free an H atom 0.48 eV too high (18%). Some of the measured barriers count from H₂ dissolved in the oxide, which could move that first error by 0.1 eV (6%) either way. Those are all in Si, SiGe, SiC or SiO₂, and no other material's, passivant's or step's energy was checked. r²SCAN's anharmonic X–H stretches were on average 2.6% from 12 measured ones, some of them on free surfaces. That failed our check, as it did no better between like cases than predicting no change. Against 10 measured levels of dangling bonds at Si and SiC under SiO₂, HSE06 was 0.58 eV off on average (28% of the gap). That failed our check, as it did no better between like cases than predicting no change. On Si its +1/0 levels were on average 0.31 eV too low (28%), and its 0/−1 levels 0.13 eV too high (12%). On SiC those of a C adatom over a second-layer C, which may not be the measured centre, were 2.01 eV too high (62%). Against 46 measured levels of main-group defects in bulk crystals, placed in the middle of such stacks' channels, HSE06 gave a value for 43, and was 0.13 eV off on average (7% of the gap). That missed our marks, but beat predicting no change between like cases. Against 24 measured levels of transition metals placed likewise, HSE06 was 0.18 eV off on average (13% of the gap). That passed our check. Against 9 measured levels in insulators, which are less surely assigned, HSE06 gave a value for 7, and was 0.54 eV off on average (8% of the insulator's calculated gap), mostly too low. That missed our marks, but beat predicting no change between like cases. Against 36 measured valence offsets at insulators, HSE06 was 0.73 eV off on average (36% of their size), mostly too low. That missed our marks, but beat predicting no change between like cases. HSE06's isotropic hyperfine couplings were a median of 22% from 9 measured ones. That missed our marks, but beat predicting no change between like cases."], "members": [{"member": "at a depth of 0.6 Å (O237, which was bonded to two In and one Hf)", "note": "In HSE06's charge +3 the passivant has left the vacancy's neighbours, and bonds only to O220. That charge's energies and levels are those of the open vacancy with the passivant beside it. In HSE06's charge +2 the passivant has left the vacancy's neighbours, and bonds only to O220. That charge's energies and levels are those of the open vacancy with the passivant beside it. In HSE06's charge +1 the passivant has left the vacancy's neighbours, and bonds only to O220. That charge's energies and levels are those of the open vacancy with the passivant beside it. This site's other passivants may count from the higher form, so their energies needn't compare with these. Bare: In charge +2 the atoms ended in different forms in HSE06 and r²SCAN, so part of their difference is one of structure. Bare: In HSE06's charge +2 the stack has rebonded well beyond the defect, and an atom over 5 Å away has moved by over 1 Å. Its energy and levels include that rearrangement. With the passivant: In HSE06's charge +3 the stack has rebonded well beyond the defect, and an atom over 5 Å away has moved by over 1 Å. Its energy and levels include that rearrangement."}, {"member": "at a depth of 1.3 Å (O91, which was bonded to three In and one Hf)", "note": "In HSE06's charge +3 the passivant has left the vacancy's neighbours, and bonds only to O55. That charge's energies and levels are those of the open vacancy with the passivant beside it. Bare: In r²SCAN charge +2 lies 0.88 eV lower, by its relaxation alone, once the defect has moved to a site nearby, which isn't counted here.", "HSE06": 2.78, "HISS": 3.29, "TASK": 2.08, "r²SCAN": 1.97}, {"member": "at a depth of 6.5 Å (O86, which was bonded to four In)", "note": "In HSE06's charge +3 the passivant has left the vacancy's neighbours, and bonds only to O220. That charge's energies and levels are those of the open vacancy with the passivant beside it. With the passivant: In r²SCAN charge +3 lies 1.32 eV lower, by its relaxation alone, once the defect has moved to a site nearby, which isn't counted here. With the passivant: In charge +3 the atoms ended in different forms in HSE06 and r²SCAN, so part of their difference is one of structure.", "HSE06": 2.76, "HISS": 3.35, "r²SCAN": 1.88}]}]}